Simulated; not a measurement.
{"formula": "CeOs4P12", "space_group": "Im-3", "property": "relaxed structure and ground state", "method": {"name": "rev-vdW-DF2", "program": "VASP 6.6.1", "in_general": "The crystal is relaxed with density functional theory in VASP, a plane-wave PAW code, using rev-vdW-DF2, a nonlocal van der Waals functional, with spin. DFT starts from a learned potential's guess (PET-MAD or PET-OMat) where that lies near the starting structure, and from the starting structure too where the guess goes far. A few collinear magnetic orders are tried wherever a moment survives, and the relaxation keeps the starting symmetry unless such an order lowers it. All this is at 0 K, for perfectly ordered crystals, without zero-point energy, spin–orbit coupling or a Hubbard U. VASP gives the energies, forces and stresses, and our own optimiser moves the atoms and the cell, with the stress corrected for the finite cutoff."}, "notes": ["Ce's 4f electrons are in the valence. Functionals often place such levels poorly, and we haven't tested rev-vdW-DF2 on them."], "values": {"volume_Å3_per_atom": 15.66, "density_g_per_cm3": 7.94, "formation_energy_eV_per_atom": -0.653, "band_gap_eV": 0.23, "least_direct_gap_eV": 0.23, "magnetic_order": "none"}, "structure": {"cell": {"a": 8.106}, "sites": [["Ce", "2a", 0, 0, 0], ["Os", "8c", 0.25, 0.25, 0.25], ["P", "24g", 0, 0.1435, 0.3548]], "relaxed_in": "rev-vdW-DF2", "starting_structure": "a calculated one from the Materials Project", "before_relaxation": {"space_group": "Im-3", "cell": {"a": 8.084}, "sites": [["Ce", "2a", 0, 0, 0], ["Os", "8c", 0.25, 0.25, 0.25], ["P", "24g", 0, 0.143, 0.3555]]}}, "notes_on_the_results": {"notes": ["Relaxed CeOs₄P₁₂: space group Im-3, 17 atoms in the primitive cell, 15.66 Å³ per atom, 7.94 g/cm³", "Neighbours: Ce has 12 P at 3.10 Å and 8 Os at 3.51 Å. Os has 6 P at 2.36 Å and 2 Ce at 3.51 Å [OsP₆ octahedron, angles 83 to 97°]. P has 2 P at 2.33 and 2.35 Å, 2 Os at 2.36 Å and 1 Ce at 3.10 Å.", "Formation energy: −0.653 eV per atom, from fcc Ce (space group Fm-3m), hcp Os (space group P6_3/mmc) and black P (space group Cmce; measured enthalpies usually start from red P or else from white P, which lies higher).", "Magnetism: no moments survive from a start with parallel spins.", "Band gap (rev-vdW-DF2): 0.23 eV, direct, at Γ."]}, "run_times": {"this_calculation": ["VASP, rev-vdW-DF2 single point, 3 runs (17 atoms): from 79 s (5×5×5 k-mesh) to 5.1 min (3×3×3 k-mesh, spin-polarised, light settings) on 32 vCPUs (AMD EPYC), summing to 7.9 min.", "The learned potential PET-OMat, finite-difference Hessian to precondition DFT's relaxation (17 atoms): 10 s on 4 vCPUs (AMD EPYC).", "VASP, rev-vdW-DF2 relaxation (17 atoms, 32 k-points, 3 steps): 2.5 min on 32 vCPUs (AMD EPYC).", "VASP, rev-vdW-DF2 single point with band energies (17 atoms, 5×5×5 k-mesh, bands at 37 k-points): 1.8 min on 32 vCPUs (AMD EPYC).", "Together these used 6.5 vCPU-hours."]}}